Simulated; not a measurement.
{"material": "amorphous B₄₀Si₃₇Al₂₃ oxide", "family": "silicate glasses and oxynitrides", "design": {"base": "Al", "second": "B", "second_percent": 40, "third": "Si", "third_percent": 37, "fourth": null, "fourth_percent": 0, "nitrogen": 0}, "nominal_atomic_percent": {"Al": 8.57, "B": 14.9, "O": 62.76, "Si": 13.78}, "method": "One cell of this glass, which learned potentials quenched from the melt and DFT then relaxed. One cell's values scatter about the glass's. Springs kept the hot anions from pairing. So fast a quench leaves more disorder than a real glass has, and the composition may really crystallise or unmix. VASP then calculated the cells in r²SCAN+rVV10 at one k-point, without spin. A cell counts as relaxed if no force is over 0.15 eV/Å. A learned potential proposes how the ions follow a strain or a field, and directions in which it slides are pinned. That can leave one cell's modulus a fifth too high. The moduli are Voigt's averages, an upper bound. Neighbours are counted within 1.32 times the cation's usual distance to its three nearest anions, and their means are over the cations. The mean bond length averages each kind of bond's median. The formation energy is from the elements' crystals and molecules, whose runs had their own cutoff and k-meshes, with no correction. The electrons' responses are plain r²SCAN's. The spectrum is of independent electrons on a finer mesh, with the empty bands raised by HSE06's shift. Tauc's line is fitted where α is 30,000 to 200,000 per cm, and no gap is given where it ends well below the cells' lowest transitions. The index is at 633 nm, from ε∞ in a finite field, with that spectrum's dispersion.", "check_against_measurements": {"summary": "Against measurements on dense films and bulk glasses of oxides and oxynitrides, this method's mean error, and its root-mean-square error in a change, were: density 1% low and 5% (45 cases); Young's modulus 18% low and 21% (29 cases); index 1% high and 3% (34 cases); dielectric constant κ 3% low and 37% (76 cases); Tauc gap 13% low and 23% (31 cases, and 1 with no value). Over amorphous materials of all sorts, they were 1% high and 2% for 50 bond lengths, and 1% high and 13% for 53 coordination numbers. No formation energy or thermal conductivity was compared.", "properties": {"density": {"bar": "met", "least_change_taken_as_resolved": "12%"}, "Young's modulus": {"bar": "missed, with an error in a change of 21% (23% among films), against a bar of 11% and 64% for predicting no change", "least_change_taken_as_resolved": "26%"}, "refractive index": {"bar": "missed, with an error in a change of 4.1% among films, against a bar of 3.5% and 19% for predicting no change", "least_change_taken_as_resolved": "7%"}, "dielectric constant κ": {"bar": "missed, with an error in a change of 37% (45% among films), against a bar of 15% and 90% for predicting no change", "least_change_taken_as_resolved": "57%"}, "Tauc gap": {"bar": "missed, with an error in a change of 23%, against a bar of 9% and 39% for predicting no change", "least_change_taken_as_resolved": "26%"}, "mean bond length": {"bar": "missed, with an error in a change of 2.7% among films, against a bar of 2% and 22% for predicting no change", "least_change_taken_as_resolved": "4%"}, "mean coordination number": {"bar": "missed, with an error in a change of 13% (15% among films), against a bar of 10% and 69% for predicting no change", "least_change_taken_as_resolved": "17%"}}}, "atoms_in_the_cell": {"Al": 9, "B": 15, "O": 64, "Si": 14}, "density_g_per_cm3": 2.056, "mean_coordination": 3.632, "mean_bond_length_angstrom": 1.581, "formation_energy_ev_per_atom": -2.826, "static_dielectric_constant": 4.158, "refractive_index": 1.462, "tauc_gap_ev": 7.397, "electronic_dielectric_constant": 2.113, "hse06_gap_between_levels_at_gamma_ev": 6.563, "failures": ["It gave no elastic constants. They came out unstable, which this method's noise can cause."], "structure_from_the_learned_potential": {"cubic_cell_side_angstrom": 11.372, "positions_angstrom": {"Al": [[2.394, 0.451, 7.923], [11.023, 4.031, 5.283], [9.678, 3.121, 2.978], [4.295, 6.608, 6.893], [1.813, 0.373, 11.024], [1.731, 5.861, 5.7], [5.613, 3.742, 6.125], [9.636, 0.267, 3.63], [10.945, 0.419, 9.519]], "B": [[2.356, 8.99, 0.534], [4.267, 5.398, 4.549], [0.908, 7.321, 1.724], [2.067, 5.719, 8.525], [1.344, 4.98, 1.09], [0.364, 8.769, 5.88], [4.497, 2.015, 8.91], [3.626, 4.177, 9.731], [7.447, 5.352, 1.591], [10.583, 6.97, 4.741], [8.794, 5.79, 3.628], [6.182, 9.36, 9.542], [7.387, 2.533, 4.111], [3.673, 8.765, 9.793], [10.443, 7.986, 0.399]], "O": [[6.858, 2.868, 5.293], [3.884, 0.866, 8.729], [7.301, 5.843, 9.765], [3.067, 5.984, 4.599], [4.464, 2.777, 1.81], [11.293, 3.102, 3.785], [8.874, 8.228, 9.064], [8.651, 1.903, 3.876], [0.728, 4.987, 11.234], [10.559, 1.772, 8.565], [2.612, 5.961, 7.262], [11.084, 9.797, 6.443], [8.452, 5.276, 0.666], [5.857, 2.034, 9.159], [2.849, 5.277, 9.515], [2.151, 3.948, 1.434], [2.688, 10.509, 6.832], [11.213, 0.607, 4.338], [10.063, 2.744, 1.35], [1.447, 4.057, 5.783], [9.36, 8.774, 0.224], [6.567, 4.194, 7.754], [7.921, 3.422, 10.049], [6.799, 2.93, 2.936], [0.889, 1.4, 2.094], [9.068, 10.309, 4.501], [3.006, 8.327, 10.9], [1.33, 0.044, 9.301], [0.04, 0.908, 11.182], [4.079, 8.18, 6.265], [3.866, 3.266, 8.754], [1.938, 8.171, 1.578], [1.129, 5.985, 1.998], [10.97, 7.768, 1.634], [2.228, 1.978, 4.393], [5.092, 5.462, 5.723], [3.038, 8.563, 8.595], [7.716, 5.928, 2.806], [7.208, 9.757, 10.372], [9.335, 6.871, 4.238], [9.884, 5.169, 9.853], [4.802, 4.704, 3.531], [9.47, 0.401, 6.605], [2.803, 1.722, 11.366], [4.898, 9.347, 9.99], [4.029, 3.071, 5.979], [7.569, 6.735, 7.308], [11.074, 7.39, 10.681], [1.521, 8.176, 6.348], [11.319, 5.877, 5.261], [9.848, 0.223, 1.917], [4.064, 3.988, 10.998], [8.081, 2.099, 7.767], [8.544, 9.16, 6.646], [10.069, 3.101, 6.343], [6.467, 8.915, 8.27], [5.152, 6.307, 8.34], [0.74, 5.944, 8.728], [11.164, 8.176, 4.774], [9.341, 4.568, 3.885], [6.223, 4.816, 1.334], [2.119, 10.304, 0.516], [9.693, 10.637, 9.711], [1.863, 1.813, 7.013]], "Si": [[8.809, 9.41, 10.199], [9.54, 10.277, 6.026], [7.14, 2.872, 8.751], [6.653, 5.826, 8.301], [2.892, 8.964, 7.009], [10.828, 1.307, 1.264], [7.89, 8.281, 7.786], [5.529, 3.802, 2.41], [9.623, 1.869, 7.28], [3.299, 3.041, 0.709], [8.424, 4.903, 10.46], [2.463, 2.697, 5.853], [0.82, 1.676, 3.687], [11.3, 5.881, 10.155]]}}, "structure_relaxed_by_dft": {"cubic_cell_side_angstrom": 11.374, "positions_angstrom": {"Al": [[2.396, 0.448, 7.917], [11.028, 4.037, 5.28], [9.69, 3.125, 2.97], [4.304, 6.597, 6.883], [1.815, 0.369, 11.016], [1.73, 5.868, 5.701], [5.623, 3.74, 6.127], [9.634, 0.27, 3.632], [10.954, 0.414, 9.519]], "B": [[2.335, 8.971, 0.527], [4.278, 5.41, 4.539], [0.88, 7.307, 1.746], [2.077, 5.745, 8.531], [1.331, 4.974, 1.117], [0.373, 8.766, 5.875], [4.493, 2.018, 8.913], [3.618, 4.187, 9.745], [7.442, 5.364, 1.582], [10.581, 6.974, 4.738], [8.788, 5.796, 3.622], [6.175, 9.359, 9.537], [7.392, 2.543, 4.104], [3.664, 8.752, 9.795], [10.423, 7.987, 0.417]], "O": [[6.856, 2.862, 5.289], [3.884, 0.865, 8.723], [7.308, 5.841, 9.767], [3.078, 6.001, 4.619], [4.468, 2.78, 1.819], [11.302, 3.106, 3.785], [8.869, 8.223, 9.075], [8.656, 1.903, 3.861], [0.735, 5.009, 11.25], [10.563, 1.761, 8.559], [2.618, 5.966, 7.26], [11.084, 9.784, 6.45], [8.462, 5.273, 0.669], [5.857, 2.049, 9.163], [2.861, 5.296, 9.518], [2.134, 3.93, 1.453], [2.683, 10.503, 6.832], [11.213, 0.617, 4.339], [10.085, 2.757, 1.341], [1.449, 4.064, 5.787], [9.337, 8.772, 0.233], [6.576, 4.191, 7.757], [7.937, 3.421, 10.055], [6.822, 2.974, 2.929], [0.899, 1.403, 2.094], [9.084, 10.3, 4.496], [3.008, 8.309, 10.908], [1.333, 0.044, 9.293], [0.05, 0.907, 11.177], [4.097, 8.182, 6.286], [3.857, 3.269, 8.771], [1.908, 8.154, 1.569], [1.107, 5.971, 2.038], [10.94, 7.748, 1.655], [2.235, 1.987, 4.395], [5.111, 5.455, 5.72], [3.011, 8.554, 8.602], [7.714, 5.932, 2.799], [7.204, 9.769, 10.36], [9.33, 6.877, 4.241], [9.898, 5.181, 9.854], [4.806, 4.727, 3.511], [9.465, 0.396, 6.601], [2.802, 1.715, 0.003], [4.886, 9.347, 9.977], [4.032, 3.083, 5.991], [7.583, 6.72, 7.308], [11.077, 7.41, 10.701], [1.531, 8.168, 6.336], [11.318, 5.879, 5.264], [9.864, 0.235, 1.919], [4.043, 3.991, 11.017], [8.087, 2.099, 7.768], [8.553, 9.154, 6.655], [10.068, 3.096, 6.329], [6.465, 8.892, 8.27], [5.154, 6.297, 8.335], [0.751, 5.979, 8.741], [11.173, 8.178, 4.763], [9.347, 4.574, 3.869], [6.216, 4.833, 1.312], [2.089, 10.287, 0.489], [9.708, 10.631, 9.721], [1.864, 1.809, 7.01]], "Si": [[8.804, 9.413, 10.204], [9.542, 10.271, 6.025], [7.15, 2.871, 8.759], [6.655, 5.82, 8.304], [2.897, 8.957, 7.014], [10.843, 1.315, 1.255], [7.893, 8.269, 7.787], [5.534, 3.821, 2.396], [9.627, 1.865, 7.274], [3.291, 3.035, 0.726], [8.439, 4.907, 10.463], [2.469, 2.706, 5.858], [0.828, 1.681, 3.688], [11.311, 5.903, 10.167]]}}, "run_times": ["melt and quench on the learned potential PET-MAD-S 1.6 (with VASP's single points, to correct its pressure), 6 runs (102 atoms): 6,135 to 7,342 s each on 4 vCPUs (AMD EPYC).", "r²SCAN+rVV10 relaxation in VASP, 6 runs (102 atoms): 213 to 706 s each on 16 vCPUs (AMD EPYC, Intel Xeon).", "r²SCAN response to a field in VASP, 4 runs (102 atoms): 580 to 1,855 s each on 16 vCPUs (AMD EPYC, Intel Xeon).", "r²SCAN response to a field in VASP (again, by damped steps, as the Born charges had missed their sum rule), 3 runs (102 atoms): 1,411 to 2,695 s each on 16 vCPUs (AMD EPYC).", "r²SCAN+rVV10 force constants in VASP, 4 runs (102 atoms): 565 to 832 s each on 16 vCPUs (AMD EPYC, Intel Xeon).", "r²SCAN+rVV10 elastic constants in VASP, 5 runs (102 atoms): 539 to 1,014 s each on 16 vCPUs (AMD EPYC, Intel Xeon).", "HSE06 levels in VASP, 4 runs (102 atoms): 69 to 170 s each on 16 vCPUs (AMD EPYC, Intel Xeon).", "r²SCAN optical spectrum in VASP, 4 runs (102 atoms): 503 to 883 s each on 16 vCPUs (AMD EPYC).", "r²SCAN+rVV10 elastic constants in VASP, with no result: 1,104 s on 16 vCPUs (AMD EPYC)."]}